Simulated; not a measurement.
{"formula": "HgCd2S3", "space_group": "Cmc2_1", "property": "point defect", "of": {"defect": "S on Cd's site"}, "method": {"name": "r²SCAN+rVV10 supercell at one k-point, searched from several starting structures in PBEsol, corrected for its size, and set against HSE06's band edges", "program": "VASP 6.6.1, with our DFT code for the band edges and the permittivity, and pydefect 0.10.1 for the correction"}, "notes": ["Charges from +4 to 0 were calculated, in a supercell of 48 atoms whose images lie 9.9 Å apart. There, at one mean-value k-point, away from Γ, VASP relaxed 19 defect structures with PBEsol, and then, with r²SCAN+rVV10, the best at each charge that the defect held. A relaxation stops, often at its first step in the second functional, once it is predicted to gain under 4 meV more in the first or 8 meV in the second, and that gain is counted. One that runs out of steps may have up to 50 meV left. The size correction (after Kumagai and Oba) uses a static permittivity of 11.0 to 12.2 by axis.", "The remaining notes are on the crystal's structure and ground state.", "Without spin–orbit coupling, a narrow gap in r²SCAN+rVV10 of a compound of Sb, Te, Hg or Tl can be too wide as well as too narrow."], "caution": "Some of these results are doubtful; see the notes after them.", "structure": {"cell": {"a": 12.447, "b": 7.189, "c": 6.767}, "sites": [["Hg", "4a", 0, 0.1678, 0], ["Cd", "8b", 0.1669, 0.3331, 0.4997], ["S", "4a", 0, 0.1683, 0.6216], ["S", "8b", 0.1679, 0.3351, 0.125]], "relaxed_in": "r²SCAN+rVV10", "starting_structure": "a calculated one from the Alexandria database"}, "values": {"host_band_gap_eV": 1.61, "stable_charges": [2, 1, 0], "further_charges_may_be_stable": true, "transition_levels": [{"charges": "+2/+1", "above_valence_band_eV": 0.34, "below_conduction_band_eV": 1.27}, {"charges": "+1/0", "above_valence_band_eV": 0.69, "below_conduction_band_eV": 0.92}], "formation_energy_with_fermi_level_at_valence_band_top_eV": {"+3": 0.99, "+2": 0.75, "+1": 1.09, "0": 1.79}, "formation_energy_with_fermi_level_in_mid_gap_eV": 1.79, "growth_for_these_energies": {"favours_the_defect": "most", "chemical_potentials_from_elements_at_0_K_eV": {"S": 0.0, "Cd": -1.57}, "in_equilibrium_with": ["the phases into which the crystal would decompose, in its place", "elemental S", "solid CdS from the Materials Project"]}, "opposite_growth": {"chemical_potentials_from_elements_at_0_K_eV": {"S": -0.48, "Cd": -1.09}, "in_equilibrium_with": ["the phases into which the crystal would decompose, in its place", "elemental Hg", "solid CdS from the Materials Project", "solid HgS from the Materials Project"], "adds_to_formation_energy_eV": 0.97}, "unpaired_electrons": {"+2": 0, "+1": 1, "0": 0}, "capture_of_a_carrier": {"charge_before": 1, "captures": "electron", "zero_phonon_line_eV": 0.92, "relaxation_energy_eV": 0.44, "mean_phonon_energy_meV": 20, "huang_rhys_factor": null, "classical_barrier_to_nonradiative_capture_eV": 0.13, "emission_peak_if_radiative_eV": 0.48, "emission_width_at_300_K_eV": 0.36}}, "ground_state": {"method": "r²SCAN+rVV10", "program": "our DFT code", "energy_above_hull_meV_per_atom": 17, "magnetic_order": "none"}, "notes_on_the_results": {"notes": ["Aligned by the mean electrostatic potential, HSE06's valence-band top lies 0.36 eV below r²SCAN+rVV10's, and its conduction-band bottom 0.28 eV above r²SCAN+rVV10's, whose gap is 0.98 eV with the supercell's settings. These values leave out spin–orbit coupling, which narrows the ground state's gap by 0.02 eV. Unless it is said below, a deep level stays put while those edges move, so its depth changes by that edge's shift.", "At a charge of +2, it has 3 S at 2.08 to 2.12 Å, where Cd had 4 S at 2.53 Å (of which 1 S is now 3.00 Å away), and lies 0.3 Å off the site. At a charge of +1, with one unpaired electron and 57% of the atoms' spin on two S, it has 2 S at 2.02 to 2.10 Å, where Cd had 4 S at 2.53 Å (of which 2 S are now 2.94 Å away), and lies 0.6 Å off the site. At a charge of 0, it has 2 S at 2.10 to 2.13 Å, where Cd had 4 S at 2.53 Å (of which 2 S are now 2.91 to 3.26 Å away), and lies 1.0 Å off the site.", "These energies put the crystal 17 meV per atom above its competing phases of other formulas, which is within the functional's error, so it is taken as level with them, which narrows the chemical potentials' range or fixes them.", "At a charge of +1 the defect can capture an electron from the conduction-band bottom, which frees 0.92 eV. The atoms then move, by 19.2 amu^½ Å in mass-weighted distance, and give 0.44 eV to phonons, so the emission peaks at 0.48 eV. Of that relaxation, 0.12 eV is the correction for the cell's size, mostly for the ions' polarisation beyond it. The motion and its forces are only those within the cell. By the forces that set off that motion, the phonons' mean energy is 20 meV, and so the Huang–Rhys factor is 21. That makes the band 0.22 eV wide at half its height in the cold, and 0.36 eV at 300 K. The two states' parabolas cross 0.13 eV up, which is the classical barrier to capture without light. Any error in HSE06's gap passes into these energies. Stiff modes rule the phonons' mean energy, and far softer ones the atoms' motion, so that Huang–Rhys factor can't be trusted. In our tests in GaN, this method's emission peaks were 0.15 to 0.9 eV too low.", "No run was made at a negative charge, since the search stops where PBEsol shows no level of the defect's own for more electrons, so such a state isn't ruled out.", "With the Fermi level at the valence-band top, the formation energy is 2.28 eV at a charge of +4. By these runs that charge is never stable, and in a larger cell the defect may not keep it.", "At a charge of +3, where it isn't stable, the last carriers may be the band's own, which only so small a cell holds near the defect. The level (+2/+1) lies inside r²SCAN's own valence band, and would leave the gap if it moved with that edge to HSE06's. Only the nearest neighbours are listed, so longer bonds may be left out."], "on_the_method": {"known_error": "This sort of defect wasn't checked systematically, but donors' levels deeper than 0.1 eV were 0.4 eV from measured ones on average, and anion vacancies' 0.6 eV; formation energies were 0.5 eV off for Schottky and Frenkel pairs, nearly all in halides, and a like calculation of neutral oxygen vacancies was 0.8 eV off."}}, "run_times": {"this_property": ["Our DFT code, r²SCAN single point, 2 runs (12 atoms): 9 s (36 k-points) and 24 s (128 k-points) on 4 vCPUs (AMD EPYC).", "Our DFT code, r²SCAN single point with band energies, 2 runs (12 atoms, 36 k-points): 11 s (bands at 4 k-points) and 29 s (bands at 55 k-points) on 4 vCPUs (AMD EPYC).", "Our DFT code, HSE06 single point (12 atoms, 64 k-points): 2.5 min on 16 vCPUs (Intel Xeon).", "Our DFT code, r²SCAN single point with band energies (12 atoms, 64 k-points, bands at 4 k-points): 25 s on 4 vCPUs (Intel Xeon).", "Our DFT code, r²SCAN DFPT Γ-point phonons, permittivity and Born charges with their ground state (12 atoms, 96 k-points, 336-point k-mesh for the density and further k-points of its own for the field's response): 4.8 min on 16 vCPUs (Intel Xeon).", "pydefect, finite-size charge corrections, 19 runs: 2 to 3 s each on 4 vCPUs, summing to 39 s.", "Its runs, timed or not, include those on the perfect crystal, and any on an element, but not those behind its hull of competing phases."]}}